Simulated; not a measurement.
{"formula": "YCrBr6", "space_group": "C2", "property": "one free layer's structure and bands, and the energy to peel it off the crystal", "method": {"name": "r²SCAN+U+rVV10 (U = 1 eV on Cr), with HSE06 for the gap that is marked so", "program": "dft", "known_error": "Layers with moments or a Hubbard U are all but untested against measurement, and in our tests of r²SCAN+rVV10 on others its exfoliation energies lay within the wide scatter of measurements for three crystals and 35% under the one measurement for a fourth, the gaps of 11 monolayers were on average a fifth narrower than tunnelling spectra give on a substrate (which itself narrows them), and the ionisation energies of three dichalcogenides were within 0.15 eV of the usual values on a substrate, so that with the narrow gaps their affinities came out 0.4 to 0.6 eV too large, while wide-gap BN's ionisation energy was 1.5 eV too small. Those tests were all without HSE06."}, "notes": ["The layer's gap and levels depend on the Hubbard U, and on the program: in our tests on three such layers, two programs' gaps differed by 0.03 to 0.5 eV.", "The layer's values leave out spin–orbit coupling.", "The free layer keeps the order of spins that it has within the crystal, and no other was tried.", "The shortest contact between the crystal's layers is Br–Br.", "The layer was relaxed with about 14 Å of vacuum between its images, keeping its symmetry, and wasn't tested for distortions or unstable vibrations. Its cell is converged to about 0.3% by its stress, with any steps made between relaxations in fixed cells.", "The space group and the ground state are the bulk crystal's, as are the sizes of the errors in the later notes, though their warnings about the method hold for the layer too.", "The remaining notes are on the crystal's structure and ground state.", "In our tests on five chlorides and bromides, the gap in r²SCAN with a U was up to 1.5 eV too narrow.", "r²SCAN+U+rVV10 can choose the wrong magnetic order, or give one to a crystal that really has none."], "caution": "Some of these results are doubtful; see the notes after them.", "structure": {"free_layer": {"layer_group_in_its_standard_setting": "p312", "cell": {"a": 6.725, "b": 6.725, "gamma": 120.0}, "columns": ["element", "x", "y", "height_Å", "moment_within_its_sphere_μB"], "atoms": [["Y", 0.3333, 0.6667, 0.0, 0.01], ["Cr", 0.0, 0.0, 0.0, 2.92], ["Br", 0.002, 0.6984, -1.507, -0.03], ["Br", 0.3016, 0.3036, -1.507, -0.03], ["Br", 0.6964, 0.998, -1.507, -0.03], ["Br", 0.002, 0.3036, 1.507, -0.03], ["Br", 0.3016, 0.998, 1.507, -0.03], ["Br", 0.6964, 0.6984, 1.507, -0.03]], "relaxed_in": "r²SCAN+U+rVV10 (U = 1 eV on Cr)"}, "bulk_crystal": {"cell": {"a": 6.716, "b": 11.621, "c": 6.613, "beta": 109.57}, "sites": [["Y", "2a", 0, 0, 0], ["Cr", "2a", 0, 0.3326, 0], ["Br", "4c", 0.2266, 0.3319, 0.763], ["Br", "4c", 0.2297, 0.1809, 0.2448], ["Br", "4c", 0.2309, 0.4848, 0.2418]], "relaxed_in": "r²SCAN+U+rVV10 (U = 1 eV on Cr)", "starting_structure": "a calculated one from the Open Quantum Materials Database"}}, "values": {"exfoliation_energy_meV_per_Å2": 11.6, "exfoliation_energy_meV_per_atom": 57, "layer_band_gap_eV": 2.47, "layer_gap_is_direct": null, "layer_least_direct_gap_within_one_spin_eV": 2.52, "layer_least_direct_gap_at": "K", "layer_band_gap_hse06_eV": 3.36, "layer_ionisation_energy_eV": 7.5, "layer_electron_affinity_eV": 5.02, "layer_magnetic_order": "ferromagnetic", "layer_net_moment_μB_per_formula_unit": 3.0, "layer_thickness_between_outermost_nuclei_Å": 3.01, "layer_strain_when_freed_percent": {"least": 0.1, "greatest": 0.2}, "layer_spacing_in_the_crystal_Å": 6.23, "shortest_contact_between_layers_Å": 3.78}, "ground_state": {"method": "r²SCAN+U+rVV10", "program": "dft", "energy_above_hull_meV_per_atom": 22, "magnetic_order": "ferromagnetic", "kind_of_order_is_decided_in_this_method": false}, "notes_on_the_results": {"notes": ["The layer's gap comes out indirect, with its valence top at Γ and its conduction bottom at a point 0.6 of the way from Γ to K, but by under 0.1 eV, too little for the method to settle.", "In HSE06, by the DFT code, at the same positions and without spin–orbit coupling, the layer's gap is 3.36 eV. The crystal's gap in HSE06 is 3.02 eV.", "The remaining notes are on the crystal's structure and ground state.", "The magnetic order is undecided, since the lowest states are too close to rank with confidence.", "The gap depends on the order: in r²SCAN+U+rVV10 and on the same k-points, another state, with opposed spins and no net moment, has a gap that is 0.20 eV wider."]}, "run_times": {"this_property": ["r²SCAN+U+rVV10 single point, 6 runs (8 atoms, spin-polarised): from 10 s (16 k-points, cell with vacuum) to 38 s (80 k-points) on 4 vCPUs, summing to 3.2 min.", "r²SCAN+U+rVV10 single point, 4 runs (8 atoms, 80 k-points, spin-polarised): 7 to 10 s each on 16 vCPUs (AMD EPYC), summing to 35 s.", "r²SCAN+U+rVV10 relaxation in a fixed cell, 4 runs (8 atoms, 16 k-points, spin-polarised, cell with vacuum, 4 steps): 10 to 23 s each on 16 vCPUs, summing to 58 s.", "r²SCAN+U+rVV10 single point with band energies, 3 runs (8 atoms, 16 k-points, spin-polarised, cell with vacuum): from 9 s (bands at 12 k-points) to 13 s (bands at 29 k-points) on 16 vCPUs (AMD EPYC), summing to 32 s.", "HSE06 single point with band energies, 2 runs (8 atoms, bands at 6 k-points, spin-polarised): 27 s (30 k-points) and 56 s (12 k-points, cell with vacuum) on 16 vCPUs (AMD EPYC).", "Together these used 68 vCPU-minutes."]}}